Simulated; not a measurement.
{"formula": "C12H12BN8Tl", "space_group": "P-1", "property": "Bader charges", "method": {"name": "r²SCAN+rVV10, with Bader's analysis of the density", "program": "our DFT code", "known_error": "In our tests on over 100 crystals, our DFT code's and VASP's mean charges of an element differed by 0.01 e in the median, and by about 0.3 e at most, in perchlorates, where our DFT code's match a calculation with all the electrons."}, "notes": ["Sites are numbered by element in the order of the structure's list, and are given only where an element's atoms differ by 0.05 e or more.", "A Bader charge is not an oxidation state: in a salt it's usually smaller, and in an alloy it also counts how the atoms share the space.", "Our own script averages the atoms' charges, and gives any maximum of the density on a bond between two like atoms of a non-metal or metalloid to those atoms.", "The values leave out spin–orbit coupling.", "The remaining notes are on the crystal's structure and ground state.", "The gap in r²SCAN+rVV10 is typically 20 to 30% too narrow, by our tests.", "With spin–orbit coupling a gap in r²SCAN+rVV10 is usually too narrow, so it needn't be nearer the real one than the gap without."], "structure": {"cell": {"a": 8.27, "b": 8.737, "c": 10.159, "alpha": 92.44, "beta": 100.66, "gamma": 104.99}, "sites": [["Tl", "2i", 0.0367, 0.3221, 0.1241], ["B", "2i", 0.3998, 0.2877, 0.7227], ["C", "2i", 0.1597, 0.6939, 0.3157], ["C", "2i", 0.1997, 0.0326, 0.7872], ["C", "2i", 0.2026, 0.3025, 0.4944], ["C", "2i", 0.2003, 0.0903, 0.3792], ["C", "2i", 0.2511, 0.4855, 0.8076], ["C", "2i", 0.2511, 0.0727, 1.0027], ["C", "2i", 0.3045, 0.0956, 0.5017], ["C", "2i", 0.3035, 0.7464, 0.1608], ["C", "2i", 0.3195, 0.6789, 0.3661], ["C", "2i", 0.3502, 0.2024, 0.9572], ["C", "2i", 0.3834, 0.7071, 0.7459], ["C", "2i", 0.4676, 0.5975, 0.7178], ["N", "2i", 0.1371, 0.2214, 0.3753], ["N", "2i", 0.1569, 0.967, 0.8949], ["N", "2i", 0.1503, 0.7368, 0.1864], ["N", "2i", 0.2476, 0.6356, 0.8025], ["N", "2i", 0.3056, 0.2319, 0.5759], ["N", "2i", 0.3168, 0.1761, 0.8189], ["N", "2i", 0.3824, 0.4554, 0.7581], ["N", "2i", 0.4121, 0.7129, 0.2664], ["H", "2i", 0.0535, 0.6806, 0.366], ["H", "2i", 0.1475, 0.9797, 0.6853], ["H", "2i", 0.1594, 0.3948, 0.8449], ["H", "2i", 0.1649, -0.0004, 0.2958], ["H", "2i", 0.1806, 0.4139, 0.5252], ["H", "2i", 0.2421, 0.0485, 0.1045], ["H", "2i", 0.3411, 0.7786, 0.0673], ["H", "2i", 0.3756, 0.0149, 0.5423], ["H", "2i", 0.3757, 0.6518, 0.4637], ["H", "2i", 0.4146, 0.8325, 0.7323], ["H", "2i", 0.4383, 0.3099, 1.0101], ["H", "2i", 0.42, 0.3915, 0.3246]], "relaxed_in": "r²SCAN+rVV10", "starting_structure": "a measured one from the Crystallography Open Database"}, "values": {"mean_charges_e": {"Tl": 0.73, "B": 2.32, "C": 0.6, "N": -1.43, "H": 0.1}, "charges_of_unlike_sites_e": {"C1": 0.42, "C2": 1.06, "C3": 1.05, "C4": 0.42, "C5": 1.03, "C6": 0.43, "C7": 0.34, "C8": 1.03, "C9": 0.33, "C10": 0.34, "C11": 0.43, "C12": 0.33, "N1": -1.29, "N2": -1.29, "N3": -1.28, "N4": -1.29, "N5": -1.56, "N6": -1.57, "N7": -1.56, "N8": -1.57, "H1": 0.06, "H2": 0.13, "H3": 0.13, "H4": 0.1, "H5": 0.1, "H6": 0.08, "H7": 0.11, "H8": 0.09, "H9": 0.1, "H10": 0.07, "H11": 0.1, "H12": 0.11}, "mean_basin_volumes_Å3": {"Tl": 31.9, "B": 1.4, "C": 10.2, "N": 13.8, "H": 6.2}}, "ground_state": {"method": "r²SCAN+rVV10", "program": "our DFT code", "energy_above_hull_meV_per_atom": 178, "magnetic_order": "none"}, "run_times": {"this_property": ["Our DFT code, r²SCAN+rVV10 single point with Bader charges (68 atoms, 72 k-points): 60 s on 16 vCPUs (AMD EPYC)."]}}